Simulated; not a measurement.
{"formula": "SrHf(BO3)2", "space_group": "R-3", "property": "lattice thermal conductivity", "of": {"temperature_K": 300}, "method": {"name": "the phonons' Boltzmann equation with three-phonon, four-phonon and isotope scattering, and wave-like tunnelling between branches, on forces from r²SCAN", "program": "The DFT code, phono3py 4.13 and FourPhonon 1.3, with our own scripts for the force constants", "known_error": "In our test of r²SCAN near 300 K on 44 crystals that are bonded in three dimensions, it lay typically 13% above single crystals' measured values and 50% above polycrystals', and one in ten was off by a factor of 2."}, "notes": ["The crystal is taken as perfectly ordered, and any mixing of its elements on one kind of site, as in a solid solution, would usually lower the conductivity, and greatly if their masses differ widely.", "The conductivity is a mean over directions, for the perfect lattice as it is at 0 K, whether or not that survives to this temperature.", "The force constants were fitted to the forces in 142 randomly displaced supercells, with Born charges found by perturbation theory with r²SCAN.", "The strongest bonds set the cubic forces' share, which says little of a loosely held atom.", "The carriers' medians are weighted by the heat that each mode carries, and that of the free path needn't be the product of the other two. These medians follow whichever modes still carry the heat, so more scattering can raise them.", "Branches are counted from the lowest at each wavevector.", "The phonons' mesh has 1,089 wavevectors, and a listed mode's share of the heat is that of all its equivalent wavevectors together. The modes nearest Γ also stand for the longer waves that the mesh misses, so their shares, and those of the lowest frequencies, depend on the mesh.", "Tunnelling between branches is in the conductivity, and is left out of the shares of the heat and of the medians.", "Wavevectors q are in the reciprocal axes of the conventional cell.", "The values leave out spin–orbit coupling.", "The remaining notes are on the crystal's structure and ground state.", "The gap in r²SCAN is typically 20 to 30% too narrow, by our tests."], "structure": {"cell": {"a": 5.033, "c": 16.597}, "sites": [["Sr", "3a", 0, 0, 0], ["Hf", "3b", 0, 0, 0.5], ["B", "6c", 0, 0, 0.2395], ["O", "18f", 0.0361, 0.4272, 0.9075]], "relaxed_in": "r²SCAN", "starting_structure": "a calculated one, made by putting other elements into a structure from the Materials Project or the Crystallography Open Database and relaxing it with the learned potential PET-OMat"}, "values": {"conductivity_W_per_m_K": 5.0, "conductivity_by_axis_W_per_m_K": {"a": 5.7, "b": 5.7, "c": 3.5}, "isotopically_pure_conductivity_W_per_m_K": 5.0, "conductivity_in_100_nm_grains_W_per_m_K": 3.6, "conductivity_by_axis_within_one_100_nm_grain_W_per_m_K": {"a": 4.2, "b": 4.2, "c": 2.5}, "frequency_below_which_heat_is_carried_in_100_nm_grains_cm-1": {"50%": 72, "90%": 216}, "percent_of_heat_by_the_lowest_three_branches_in_100_nm_grains": 71, "lattice_thermal_diffusivity_mm2_per_s": 2.2, "isochoric_heat_capacity_MJ_per_m3_K": 2.22, "heat_carriers": {"median_free_path_nm": 23, "median_speed_km_per_s": 2.6, "median_lifetime_ps": 7.0, "percent_of_heat_capacity_that_carries_half_the_heat": 1.3}, "frequency_below_which_heat_is_carried_cm-1": {"50%": 59, "90%": 160}, "percent_of_heat_by_frequency_cm-1": {"0 to 50": 39, "50 to 75": 24, "75 to 100": 15, "100 to 125": 6, "125 to 150": 4, "150 to 175": 2, "175 to 200": 1, "200 to 225": 1, "225 to 250": 2, "over 250": 5}, "percent_of_heat_by_branch": {"1": 24, "2": 29, "3": 25, "4": 4, "5": 4, "6": 3, "7 to 30": 10}, "modes_that_carry_the_most_heat": [{"branch": 3, "at": "q = (1/11, 0, 0)", "equivalent_wavevectors": 6, "frequency_cm-1": 48, "speed_km_per_s": 6.7, "lifetime_ps": 22, "percent_of_heat": 6.9}, {"branch": 2, "at": "q = (1/11, 0, 0)", "equivalent_wavevectors": 6, "frequency_cm-1": 28, "speed_km_per_s": 4.0, "lifetime_ps": 41, "percent_of_heat": 4.6}, {"branch": 3, "at": "q = (0, 0, 1/3)", "equivalent_wavevectors": 2, "frequency_cm-1": 30, "speed_km_per_s": 4.5, "lifetime_ps": 73, "percent_of_heat": 3.7}, {"branch": 1, "at": "q = (0, 1/11, 1/3)", "equivalent_wavevectors": 6, "frequency_cm-1": 29, "speed_km_per_s": 2.9, "lifetime_ps": 49, "percent_of_heat": 2.6}, {"branch": 3, "at": "q = (0, 1/11, 1/3)", "equivalent_wavevectors": 6, "frequency_cm-1": 52, "speed_km_per_s": 5.8, "lifetime_ps": 12, "percent_of_heat": 2.5}, {"branch": 2, "at": "q = (1/11, 0, 1/3)", "equivalent_wavevectors": 6, "frequency_cm-1": 28, "speed_km_per_s": 2.9, "lifetime_ps": 46, "percent_of_heat": 2.4}, {"branch": 1, "at": "q = (1/11, 0, 1/3)", "equivalent_wavevectors": 6, "frequency_cm-1": 26, "speed_km_per_s": 2.6, "lifetime_ps": 56, "percent_of_heat": 2.4}, {"branch": 2, "at": "q = (0, 1/11, 1/3)", "equivalent_wavevectors": 6, "frequency_cm-1": 35, "speed_km_per_s": 4.0, "lifetime_ps": 19, "percent_of_heat": 1.9}], "heat_capacity_weighted_anharmonic_linewidth_percent_of_frequency": 2.0, "cubic_forces_at_classical_thermal_displacements_percent_of_harmonic": 14, "four_phonon_percent_of_heat_carrying_phonons_scattering": 8, "tunnelling_percent_of_conductivity": 5}, "ground_state": {"method": "r²SCAN", "program": "dft", "energy_above_hull_meV_per_atom": 0, "magnetic_order": "none"}, "notes_on_the_results": {"notes": ["The conductivity would be 9% higher without four-phonon scattering, and unchanged in the relaxation-time approximation.", "Our own correction for the longest sound waves, which phono3py's mesh samples poorly, gives 12% of the conductivity.", "The grains' walls are taken to scatter every phonon. The conductivity in grains includes 0.24 W/(m K) of tunnelling, which was calculated again with the walls' scattering added to the modes' widths. The values by axis within one grain include tunnelling.", "Tunnelling isn't calculated again for the mean values without four-phonon scattering and with one isotope of each element, but is held at 0.24 W/(m K).", "By the fitted force constants, the lowest optical mode at Γ is 112 cm⁻¹, moving the atoms mostly perpendicular to c, with 68% of its kinetic energy on Sr, 17% on Hf and 15% on O; and the lowest mode of the waves that double the cell, at q = (0, 1/2, 1), is 34 cm⁻¹, moving the atoms mostly perpendicular to c, with 42% of its kinetic energy on Sr, 33% on Hf and 23% on O. Under 40 cm⁻¹ the fit can be off by tens of cm⁻¹, and can hide a weak instability. A mode can be low because its atoms are heavy, so these shares needn't show which atom is held most loosely.", "A separate calculation of its harmonic spectrum, by frozen waves, found no imaginary mode at its own wavevectors."]}, "run_times": {"this_property": ["Drawing of randomly displaced supercells: 2 s on 4 vCPUs (Intel Xeon).", "r²SCAN single point, 144 runs: from 9 s (30 atoms, 6 k-points) to 25 s (40 atoms, 12 k-points) on 4 vCPUs, summing to 39 min.", "r²SCAN single point, 2 runs (50 atoms, 12 k-points): 10 to 13 s each on 16 vCPUs (AMD EPYC).", "r²SCAN DFPT permittivity and Born charges with their ground state (10 atoms, 81 k-points, further k-points of its own for the field's response): 9 s on 16 vCPUs (AMD EPYC).", "phono3py and FourPhonon, phonon Boltzmann transport with three-phonon scattering and randomly sampled four-phonon processes, after a fit of force constants to given forces (10 atoms, 1,089 three-phonon q-points): 4.5 min on 16 vCPUs (AMD EPYC).", "Together these used 3.9 vCPU-hours."]}}